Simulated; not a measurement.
{"property": "adsorption energy beyond DFT", "adsorbate": "HF", "adsorbate_name": "hydrogen fluoride", "adsorbate_formula": "HF", "surface": "bare Mo(110)", "series": ["Adsorption of the hydrides of C, N, O and F on bare Mo(110), changing the element", "Adsorption of the hydrogen halides on bare Mo(110), changing the halogen", "Adsorption of fluorinating gases on bare Mo(110), changing the gas", "Adsorption of HF on the close-packed faces of bare metals, changing the metal", "Adsorption of HF on the metals, nitrides and oxides that meet in selective deposition, changing the surface"], "definition": "The energy of the slab with one adsorbate, less those of the relaxed clean slab and the free adsorbate, so that a negative one means binding. It has no zero-point, thermal or spin–orbit term.", "slab": "The slab was cut from the bulk crystal, with 4 atomic layers. The lowest 2 are held at the bulk's places. Its cell has 64 Mo, and one adsorbate on one side, which is 0.89 per nm².", "structures": "A value beyond DFT is from single points on r²SCAN+rVV10's lattice and structures, and not at its own minimum. The structure with the adsorbate is the lowest found in which it stays whole, from poses that learned potentials proposed. Its F is bonded to 1 Mo of the surface.", "methods": {"RPA": "Exact exchange and the RPA's correlation on PBEsol's orbitals, with PAW, cutoffs of 570 eV for the orbitals and 200 eV for the response, and the DFT code's own corrections for that cutoff and for the mesh. It takes the whole slab, without spin, in a cell 22 Å high, with a shifted 2×2 mesh, and the free adsorbate in a box. The slab has Fermi–Dirac smearing of 0.1 eV.", "the functionals": "Plane-wave PAW DFT, with a dipole correction and Gaussian smearing of 0.2 eV, extrapolated to none. r²SCAN+rVV10 relaxed the slabs at a cutoff of 570 eV with a Γ-centred 3×3 mesh. rev-vdW-DF2, vdW-DF2 and RPBE each relaxed the lowest structure and its references again, with no search of its own (so a looser form may be lower in it) and with the slab scaled to its own lattice, at 510 eV (570 for vdW-DF2). The free adsorbate is in a box, at Γ with 0.01 eV of smearing. The DFT code's cutoffs are the middle of a smooth edge, and its single points have its search for lower electronic states. The slab's runs have no spin."}, "known_errors": {"beyond DFT": "This sort of face and adsorbate is unchecked against measurements. Against 16 measured energies of NH₃ and small organic molecules on Cu, Ag, Au and Pt, RPA erred by 0.12 eV (18%) on average, and missed our marks for changes between like cases; r²SCAN+rVV10 erred by 0.22 eV (31%) in the same cases. In tests of convergence alone, a finer mesh or a higher response cutoff moved the RPA by 0.01 eV (1%) on average.", "the functionals": "Against 16 measured energies of NH₃ and small organic molecules on Cu, Ag, Au and Pt, r²SCAN+rVV10 failed our check. It missed them by 0.22 eV on average (31% of their mean), always binding too strongly, and changes between like cases by 0.22 eV (42%). The other methods' errors in the energies were 11% in rev-vdW-DF2, 34% in vdW-DF2 and 55% in RPBE (4 cases). None of those adsorbates had F. Against the RPA on its own structures, on Cu, Ru, Mo and TiN, r²SCAN+rVV10 bound molecules more strongly by 0.42 eV on average (44%, in 38 cases), and atoms and radicals by 0.45 eV (12%, in 17). rev-vdW-DF2 did so by 21% and 13%. In 70 random cases, two searches that were at least as thorough as this one differed by over 0.05 eV in five (by up to 1.2 eV, or about 50%), and in a sixth only one of them found a minimum with the molecule whole. So a lower structure is missed in a few per cent or more. In 25 cases, 1.3 to 2 times the area moved the energy by 0.02 eV on average (1%), and 0.19 at most. On ten metallic faces two more held layers moved CO's and O's energies by 0.06 eV on average (2%), and by 0.13 at most."}, "notes": ["In r²SCAN+rVV10 the search also met a lower product of a reaction, so the whole adsorbate is at best metastable."], "adsorption_energy_eV": {"RPA": -0.12, "r²SCAN+rVV10": -0.41, "rev-vdW-DF2": -0.32, "vdW-DF2": -0.23, "RPBE": -0.11}, "agreement": "All the methods agree on the sign.", "structure": {"about": "In Å, from the slab's nearest atom, with z along the outward normal.", "cell_ang": [[10.891, 0.0, 0.0], [-3.63, 10.268, 0.0], [0.0, 0.0, 24.0]], "adsorbate": ["F 0.17 0.25 2.38", "H 0.71 1.00 2.13"], "nearest_atoms_of_the_slab": ["Mo 0.00 0.00 0.00", "Mo 1.83 2.59 -0.06", "Mo 2.74 0.02 -0.07", "Mo -0.90 2.59 -0.07", "Mo -2.73 0.00 -0.07", "Mo 0.91 -2.57 -0.07", "Mo -1.82 -2.57 -0.06", "Mo 0.91 1.29 -2.19", "Mo 4.54 2.57 -0.05", "Mo 0.91 5.14 -0.05"]}, "run_times": ["the RPA on PBEsol's orbitals, in the DFT code, 2 runs (64 to 66 atoms): 167 to 193 s each on one H200.", "the RPA on PBEsol's orbitals, in the DFT code (2 atoms): 12 s on one H100."]}